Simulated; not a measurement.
{"conductor": "W (bcc)", "boundary": "Σ17 (223)[1-10] symmetric tilt boundary", "disorientation_deg": 61.9, "series": ["The resistance of grain boundaries in W (bcc): symmetric tilt about [1-10]", "The resistance of the Σ17 (223)[1-10] symmetric tilt boundary in cubic conductors"], "method": "Landauer transmission at zero bias between two semi-infinite perfect crystals, from plane-wave PAW DFT in our DFT code, in r²SCAN, PBEsol, LAK (the meta-GGA of Lebeda, Aschebrock and Kümmel) and PBEsol+SOC (with spin–orbit coupling), all on one structure. The junction's potential comes from a slab of 127 atoms, with about 15 Å or more of each crystal, k-points that span 38 Å or more, a Gaussian smearing of 0.1 eV and no search for lower electronic states. Each crystal's potential comes from a bulk run of its own. The plane waves fade out smoothly around 330 eV in r²SCAN, 330 eV in PBEsol, 570 eV in LAK and 330 eV in PBEsol+SOC. The conductance per area, G, is averaged over the electrons' energies at 300 K, with the atoms at rest, and is summed over 450 inequivalent k-points in r²SCAN, which the program refined. With G₁ and G₂ the perfect crystals' ballistic conductances, the specific resistance is 1/G − (1/G₁ + 1/G₂)/2, a formula that takes the arriving electrons' directions to be randomised. 1 fΩ m² is 10⁻¹⁵ Ω m². In r²SCAN, PBEsol, LAK and PBEsol+SOC we left out the program's second self-consistent run, at 300 K and on refined k-points.", "structure_found_by": "The clean boundary is flat, ordered and at 0 K. 1,027 trials on interatomic potentials, ranked by the learned potential PET-MAD, proposed its forms. r²SCAN relaxed the best in a periodic bicrystal, whose boundaries are about 13 Å apart, and this is the lowest that ended soundly, or the simplest that ties with it. It was then set between two perfect crystals at r²SCAN's lattice, which were held at the offset of that bicrystal's grains, and r²SCAN relaxed the 19 Å between them again, in a slab with about 7 Å or more of each.", "tests": "On 15 ordered grain boundaries in 11 conductors, 25 Å of each crystal in the slab changed the resistance by at most 0.5%. Relaxing a region about 10 Å thicker around each of those boundaries changed its resistance by at most 2%. As a second code, SIESTA with TBtrans repeated 200 of our smaller ordered boundaries in PBEsol, on the same structures and by the same formula. Of those, 95 had a guest, and 183 were drawn at random. It gave no result on 2 more. Our DFT code's whole resistance differed from SIESTA's by a median 1.3%, and by at most 20%.", "lab_check": "This method missed its lab check. As a share of what measured polycrystals show for each boundary crossed, which is itself uncertain by up to twofold, the median resistance of clean coincidence boundaries was about 90% in Al, 20% in Cu and 20% in Ni. Against less certain measurements it was about 50% in Au and 80% in Mo. Aluminium's coherent twin resisted 9 times as much as in its one measurement, in each of two programs. Earlier studies by this method missed too, as real boundaries in bulk metals resisted more than the calculated ones.", "doubts": ["Some of these results are doubtful; see the notes after them."], "results": {"r²SCAN": {"specific_resistance_fOhm_m2": 1.29, "conductance_per_fOhm_m2": 0.4036, "perfect_crystal's_ballistic_conductance_per_fOhm_m2": 0.838, "percent_of_channels_reflected": 51.9, "program's_estimate_of_the_k_sum's_error_in_the_conductance_percent": 0.8}, "PBEsol": {"specific_resistance_fOhm_m2": 1.16, "conductance_per_fOhm_m2": 0.4449, "perfect_crystal's_ballistic_conductance_per_fOhm_m2": 0.923, "percent_of_channels_reflected": 51.8, "program's_estimate_of_the_k_sum's_error_in_the_conductance_percent": 0.8}, "LAK": {"specific_resistance_fOhm_m2": 1.54, "conductance_per_fOhm_m2": 0.3434, "perfect_crystal's_ballistic_conductance_per_fOhm_m2": 0.731, "percent_of_channels_reflected": 53.0, "program's_estimate_of_the_k_sum's_error_in_the_conductance_percent": 0.8}, "PBEsol+SOC": {"specific_resistance_fOhm_m2": 1.38, "conductance_per_fOhm_m2": 0.3762, "perfect_crystal's_ballistic_conductance_per_fOhm_m2": 0.785, "percent_of_channels_reflected": 52.1, "program's_estimate_of_the_k_sum's_error_in_the_conductance_percent": 0.9}}, "range_across_methods_as_percent_of_their_mean": 28.3, "resistivity_that_one_such_boundary_across_a_line_every_10_nm_would_add_uOhm_cm": {"r²SCAN": 12.9, "PBEsol": 11.6, "LAK": 15.4, "PBEsol+SOC": 13.8}, "copper_calculated_likewise": {"boundary": "Σ5 (210)[001] symmetric tilt boundary", "specific_resistance_fOhm_m2": {"r²SCAN": 0.142, "PBEsol": 0.14, "LAK": 0.146}, "this_boundary's_over_that": {"r²SCAN": 9.1, "PBEsol": 8.3, "LAK": 11}}, "the_boundary": {"about": "In r²SCAN, for the clean boundary in the periodic bicrystal. A bond joins atoms within 3.83 Å. An atom is disturbed if its neighbours lie, as a root mean square, over a tenth of the shortest bond from their places in either grain.", "lattice_constants_A": [3.169, 3.169, 3.169], "energy_J_m2": 2.442, "excess_volume_A3_per_A2": 0.23, "repeat's_area_A2": 41.4, "the_boundary's_plane_is": "no mirror or glide plane", "disturbed_atoms_per_nm2": 31.4, "net_bonds_missing_per_nm2": 12.1, "shortest_distances_A": {"bicrystal": {"W–W": 2.47}, "bulk": {"W–W": 2.74}}}, "its_electrons": {"method": "r²SCAN", "percent_reflected_at_0.15_eV_below_the_Fermi_level_at_it_and_0.15_eV_above": [51, 52, 55], "least_and_most_Bader_charge_e": {"between_the_crystals": {"W": [-0.22, 0.13]}, "in_the_lower_crystal": {"W": 0.01}}}, "structure": {"repeat_in_the_plane_A": [[4.4816, 0.0, 0.0], [2.2408, 9.2391, 0.0]], "lower_crystal": {"fills_the_heights_below_A": 3.415, "vectors_A": [[-4.4816, 0.0, 0.0], [2.2408, -9.2391, 0.0], [0.0, 2.7174, 0.3843]], "atoms_A": [["W", 3.361, 8.242, 6.297]]}, "atoms_between_A": [["W", 3.361, 7.704, 3.608], ["W", 1.12, 1.179, 4.0], ["W", 1.12, 3.89, 4.372], ["W", 5.602, 6.616, 4.753], ["W", 3.361, 0.094, 5.147], ["W", 3.361, 2.795, 5.529], ["W", 3.361, 5.519, 5.888], ["W", 3.361, 8.255, 6.306], ["W", 1.12, 1.714, 6.699], ["W", 1.12, 4.426, 7.047], ["W", 5.602, 7.183, 7.446], ["W", 3.361, 0.644, 7.875], ["W", 3.361, 3.321, 8.227], ["W", 3.361, 6.07, 8.523], ["W", 3.361, 8.83, 9.047], ["W", 1.12, 2.264, 9.419], ["W", 5.602, 4.978, 9.677], ["W", 5.602, 7.78, 10.175], ["W", 3.361, 1.187, 10.681], ["W", 3.361, 3.873, 10.886], ["W", 3.361, 6.571, 11.024], ["W", 1.12, 0.259, 11.931], ["W", 1.12, 2.893, 12.136], ["W", 5.602, 5.584, 12.241], ["W", 3.361, 7.329, 13.376], ["W", 3.361, 4.645, 13.501], ["W", 3.361, 1.995, 13.552], ["W", 5.602, 8.578, 14.112], ["W", 5.602, 5.917, 14.819], ["W", 1.12, 3.21, 14.932], ["W", 1.12, 0.519, 15.191], ["W", 3.361, 6.982, 15.878], ["W", 3.361, 4.226, 16.174], ["W", 3.361, 1.541, 16.422], ["W", 5.602, 8.124, 16.891], ["W", 5.602, 5.34, 17.357], ["W", 1.12, 2.615, 17.64], ["W", 3.361, 9.185, 18.024], ["W", 3.361, 6.445, 18.482], ["W", 3.361, 3.702, 18.831], ["W", 3.361, 1.005, 19.193], ["W", 5.602, 7.537, 19.605], ["W", 5.602, 4.795, 19.998], ["W", 1.12, 2.083, 20.357], ["W", 3.361, 8.618, 20.748], ["W", 3.361, 5.89, 21.143], ["W", 3.361, 3.168, 21.515], ["W", 3.361, 0.463, 21.893], ["W", 5.602, 6.983, 22.287]], "upper_crystal": {"fills_the_heights_above_A": 22.481, "vectors_A": [[4.4816, 0.0, 0.0], [-2.2408, 9.2391, 0.0], [0.0, -2.7174, 0.3843]], "atoms_A": [["W", 3.361, 0.997, 19.214]]}}, "notes_on_the_results": {"doubts": ["In the transmission's longer slab r²SCAN leaves a force of 0.15 eV/Å on a relaxed atom."]}, "run_times": ["r²SCAN relaxation between two leads, in our DFT code (85 atoms): 12 s on one H100.", "r²SCAN transmission in our DFT code (127 atoms): 101 s on one H100.", "PBEsol transmission in our DFT code (127 atoms): 100 s on one H100.", "LAK transmission in our DFT code (127 atoms): 159 s on one H100.", "PBEsol+SOC transmission in our DFT code (127 atoms): 452 s on one H100."]}